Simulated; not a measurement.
{"formula": "V4O5F7", "space_group": "P1", "property": "relaxed structure and formation energy", "method": {"name": "r²SCAN+U (U = 1 eV on V)", "program": "dft", "known_error": "On oxides and halides with a U in our tests, it missed measured formation enthalpies by 0.03 eV per atom and volumes by 1% on average. Its competing phases and elements may have used any of our builds. Put on one zero, their energies agreed within 0.13 meV per atom in nine of ten, but about one magnetic run in fifty ended in another state."}, "notes": ["The hull is built from a list of measured and predicted phases of these elements, in the same method. Most of those were relaxed by a learned potential and then loosely by DFT, which in a few left the potential's cell as it was.", "The energies of the metals with a U, and of O₂, F₂ and Cl₂, each have a shift that is fitted to measured formation enthalpies.", "In our tests on fluorides of Cr and Co, the method favoured the metal's higher valence by about 0.2 eV per metal atom, which bears on the energy above the hull.", "A label such as V1 counts that element's sites, in the structure's order.", "The formation energy is relative to V's fitted energy, O₂'s fitted energy and F₂'s fitted energy.", "Its gap is called direct or indirect in the zone of the magnetic cell, which is twice as large as the crystal's primitive cell and folds its bands.", "In our tests on five chlorides and bromides, the gap in r²SCAN with a U was up to 1.5 eV too narrow. We have tested no fluoride, whose gap may be several eV too narrow.", "r²SCAN+U can choose the wrong magnetic order, or give one to a crystal that really has none.", "A U can give moments to a compound with one d electron that really has none, as it does the metal SrVO₃, and VO₂, whose ions really pair."], "caution": "Some of these results are doubtful; see the notes after them.", "structure": {"cell": {"a": 5.098, "b": 5.27, "c": 8.97, "alpha": 73.26, "beta": 73.6, "gamma": 61.19}, "sites": [["V", "1a", 0, 0, 0], ["V", "1a", 0.1978, 0.258, 0.2529], ["V", "1a", 0.4217, 0.5326, 0.4969], ["V", "1a", 0.73, 0.7805, 0.7587], ["O", "1a", 0.0652, 0.6838, 0.588], ["O", "1a", 0.0667, 0.1113, 0.1708], ["O", "1a", 0.355, 0.8477, 0.9167], ["O", "1a", 0.3872, 0.4395, 0.3476], ["O", "1a", 0.8478, 0.9233, 0.8522], ["F", "1a", 0.4418, 0.8914, 0.3847], ["F", "1a", 0.5045, 0.1549, 0.6282], ["F", "1a", 0.5549, 0.2053, 0.0936], ["F", "1a", 0.5602, 0.6092, 0.6661], ["F", "1a", 0.885, 0.3504, 0.4332], ["F", "1a", 0.9267, 0.3872, 0.8755], ["F", "1a", 0.9827, 0.6569, 0.1475]], "relaxed_in": "r²SCAN+U (U = 1 eV on V)", "before_relaxation": {"source": "a calculated one from the Materials Project", "space_group": "P1", "cell": {"a": 5.067, "b": 5.266, "c": 8.915, "alpha": 73.21, "beta": 73.7, "gamma": 61.3}, "sites": [["V", "1a", 0, 0, 0], ["V", "1a", 0.1969, 0.2591, 0.2532], ["V", "1a", 0.4229, 0.5309, 0.4963], ["V", "1a", 0.7332, 0.7792, 0.7556], ["O", "1a", 0.0549, 0.6855, 0.5877], ["O", "1a", 0.0579, 0.1118, 0.1708], ["O", "1a", 0.3619, 0.8447, 0.9188], ["O", "1a", 0.3858, 0.437, 0.3447], ["O", "1a", 0.8554, 0.9232, 0.8503], ["F", "1a", 0.4431, 0.8905, 0.3841], ["F", "1a", 0.4934, 0.1527, 0.6311], ["F", "1a", 0.5498, 0.2059, 0.0889], ["F", "1a", 0.551, 0.6065, 0.6697], ["F", "1a", 0.8825, 0.3465, 0.4367], ["F", "1a", 0.9308, 0.3864, 0.8752], ["F", "1a", 0.9762, 0.6585, 0.1467]]}}, "values": {"formation_energy_eV_per_atom": -2.764, "energy_above_hull_meV_per_atom": 14, "band_gap_eV": 1.34, "gap_is_direct": true, "least_direct_gap_eV": 1.34, "density_g_per_cm3": 3.47, "volume_Å3_per_atom": 12.45, "magnetic_order": "antiferromagnetic", "kind_of_order_is_decided_in_this_method": true, "net_moment_μB_per_formula_unit": 0.0, "dimensions_of_bonding": 3, "is_polar": true, "nearest_neighbours_Å": {"V–O": 1.63, "V–F": 1.91}, "neighbours": {"V1 and V4": "3 O (1 at 1.63 to 1.65 and 2 at 1.91 to 1.97 Å) and 3 F at 1.93 to 2.03 Å [VO₃F₃ octahedron, uneven bonds, angles 83 to 99°]", "V2": "2 O at 1.64 and 2.10 Å and 4 F at 1.91 to 1.97 Å [VO₂F₄ octahedron, uneven bonds, angles 82 to 99°]", "V3": "2 O at 1.63 and 1.66 Å (102° apart) and 4 F (2 at 1.91 and 2 at 2.05 Å) [VO₂F₄ octahedron, uneven bonds, angles 77 to 102°]", "O1, O2, O3, O4 and O5": "2 V (1 at 1.63 to 1.66 and 1 at 1.91 to 2.10 Å) (151 to 165° apart)", "F1, F2, F3, F4, F5, F6 and F7": "2 V at 1.91 to 2.05 Å (138 to 162° apart)"}, "shortest_distances_of_other_pairs_Å": {"V–V": 3.51}, "lowest_mixture_of_other_formulas": [{"formula": "VOF2", "space_group": "Cc", "share_of_atoms": 0.75, "formation_energy_eV_per_atom": -2.88, "structure_is_from": "our own calculations"}, {"formula": "VO2F", "space_group": "Cc", "share_of_atoms": 0.25, "formation_energy_eV_per_atom": -2.469, "structure_is_from": "the Materials Project"}], "energy_above_that_mixture_meV_per_atom": 14}, "notes_on_the_results": {"notes": ["DFT reaches this structure both by itself and after a learned potential has taken the relaxation's first steps. No distortion of lower symmetry was looked for, except any that an order of spins or orbitals brings, so the crystal may be unstable against one.", "Through their 3 O and 3 F, V1 and V4 each share corners with 6 V (V–O/F–V 148 to 165°). Through their 2 O and 4 F, V2 and V3 each share corners with 6 V (V–O/F–V 138 to 159°).", "Another structure of this formula, one from the Materials Project in space group P1 too but with its atoms arranged differently, lies 8 meV per atom below the crystal. That structure has a formation energy of −2.772 eV per atom and 12.3 Å³ per atom, and is listed with 16 atoms in its primitive cell. On its own mesh of k-points, that structure's gap is 0.9 eV in r²SCAN+U (a full calculation may find another magnetic order, and a gap that differs by about 1 eV).", "Occupations of the d shells' natural orbitals, out of 1 for each spin, with U = 1 eV on V: V1, majority 0.92, 0.36, 0.30 × 2, 0.22 and minority 0.30, 0.22, 0.21, 0.19, 0.09; V2, majority 0.98, 0.36, 0.31, 0.27, 0.20 and minority 0.29, 0.20, 0.19, 0.18, 0.08; V3, majority 0.39, 0.36, 0.34, 0.28, 0.27 and minority 0.36, 0.32, 0.28, 0.27, 0.22; V4, majority 0.92, 0.36, 0.32, 0.29, 0.22 and minority 0.30, 0.21 × 2, 0.19, 0.09.", "The electrons with a U may settle in several states, and this is the lowest that a search found in this cell."]}, "run_times": {"relaxation_and_ground_state": ["The learned potential PET-OMat, first guess at the structure, which DFT may not use (16 atoms): 16 s on 4 vCPUs (AMD EPYC).", "r²SCAN+U single point, 46 runs (spin-polarised): from 10 s (16 atoms, 60 k-points, light settings) to 56 s (32 atoms, 120 k-points) on 16 vCPUs, summing to 16 min.", "r²SCAN+U single point (16 atoms, 60 k-points, light settings): 16 s on 4 vCPUs (AMD EPYC).", "r²SCAN+U search for the lowest filling of the orbitals, 3 runs (spin-polarised, light settings): from 18 s (16 atoms, 12 k-points) to 52 s (32 atoms, 8 k-points) on 4 vCPUs (AMD EPYC), summing to 91 s.", "r²SCAN+U relaxation, 4 runs (spin-polarised): from 22 s (16 atoms, 60 k-points, 6 steps) to 39 s (32 atoms, 30 k-points, 7 steps) on 16 vCPUs (AMD EPYC), summing to 2.1 min.", "r²SCAN+U single point with band energies, 2 runs (32 atoms, 120 k-points, spin-polarised): 79 s (bands at 37 k-points) and 1.8 min (bands at 69 k-points) on 16 vCPUs (AMD EPYC).", "Together these used 5.8 vCPU-hours."]}}